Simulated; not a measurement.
{"material": "amorphous Ga₀.₈Ta₀.₂O₁.₇ on GaN", "family": "amorphous insulators on GaN and silicon carbide", "design": {"channel": "GaN", "host": "Ga", "guest": "Ta", "share": 0.2, "nitrogen": 0}, "what": "band alignment of amorphous Ga₀.₈Ta₀.₂O₁.₇ on GaN(0001)", "method": "The line-up is the mean of 10 stacks in r²SCAN, and the insulator's edges are the median of 6 vibrating cells in dielectric-dependent PBE0. All were quenched with the learned potential PET-MAD. The channel's edges are HSE06's, with spin–orbit coupling. The code is our DFT code, but for the channel's lattice and spin–orbit shift and the permittivity, which are VASP's. The interfaces are abrupt, with no interlayer. A stack has a gap if r²SCAN gives it over 0.3 eV at its one k-point. The others are averaged in, and the barriers are unsound if they are the majority. The optical permittivity is from r²SCAN in VASP.", "check_against_measurements": {"summary": "Barriers for holes were compared with 18 photoemission values from three groups, mostly of simple oxides on GaN. A change of insulator within one group's values was 0.63 eV off, against 1.03 eV for predicting no change, but among the metal oxides alone it was hardly better than predicting no change. Barriers for electrons failed the same check (1.6 eV off, no better than no change), and oxynitrides, the interface's own dipole and the other properties are unchecked.", "properties": {"barrier for holes": {"bar": "missed, with an error in a change of 0.63 eV, where 0.5 was allowed and predicting no change gives 1.03", "least_change_taken_as_resolved": "0.65 eV"}}, "failed": {"barrier for electrons": "an error in a change of 1.63 eV, against a bar of 0.50 and 1.60 for predicting no change"}}, "known_limit": "Against 12 measured cases on GaN and SiC, ten of this method's conduction edges were within about 0.8 eV, as often high as low. MgO's was about 3 eV too low, and that of an oxide of Al and Ti 1.5 eV too high. So a change in the barrier for electrons between insulators was no better than predicting none.", "caveats": ["By our own rule, a cell is partly crystallised if its cations' strongest Bragg peak is over half a perfect crystal's. Glassy ones have 0.15 to 0.4 of it, and some lie between.", "The hybrid's gaps of these glasses can miss those of real films by about 2 eV either way. Silica's is 9.9 eV against a measured 8.9 (Afanas'ev and Stesmans, 2000), and MgO's barriers on GaN are 2.3 eV for holes and 0.1 for electrons, against a measured 1.2 and 2.8 (Supardan and colleagues, 2019)."], "against_photoemission": "This very pair wasn't compared. In the check's Ga₂O₃ on GaN, the insulator's conduction edge over the channel's valence edge is 0.38 eV below one group's measured value, and the barrier for holes is within 0.1 eV of one group's measured value. This design may miss by another amount.", "percent_of_stacks_with_a_gap": 100.0, "channel_gap_ev": 3.154, "values": {"electron_barrier_ev": 0.99, "hole_barrier_ev": 1.334, "insulator_gap_ev": 5.478, "density_g_cm3": 5.512, "optical_permittivity": 3.398}, "standard_errors_of_sampling": {"electron_barrier_ev": 0.124, "hole_barrier_ev": 0.123, "insulator_gap_ev": 0.048, "density_g_cm3": 0.052, "optical_permittivity": 0.037}, "partly_crystallised_but_counted_with_the_rest": {"stacks": "0 of 10", "cells_of_the_glass": "0 of 6"}, "definitions": "The barrier for holes is the channel's valence edge less the insulator's, and that for electrons is the insulator's conduction edge less the channel's. By our own rule, the glass's valence edge passes over one filled level for every 20 anions, which in oxides usually puts it 0.2 to 0.7 eV under the highest, and with nitrogen can put it further. Its conduction edge passes over up to as many empty levels that are spread over fewer than ten atoms.", "run_times": ["r²SCAN and HSE06 on the channel's crystal in our DFT code (4 atoms): 11 s on 16 vCPUs (Intel Xeon).", "melt, quench and vibrations of the glass with PET-MAD, 6 runs (119 atoms): 1,304 to 4,100 s each on 4 vCPUs (AMD EPYC, Intel Xeon).", "r²SCAN relaxation of the glass in our DFT code, 6 runs (119 atoms): 457 to 924 s each on 16 vCPUs (AMD EPYC, Intel Xeon).", "levels of the glass in our DFT code, once with HSE06 and twice with dielectric-dependent PBE0, 6 runs (119 atoms): 410 to 1,255 s each on 16 vCPUs (AMD EPYC, Intel Xeon).", "melt and quench of the insulator on the channel with PET-MAD, 10 runs (296 atoms): 1,293 to 9,352 s each on 16 vCPUs (AMD EPYC).", "r²SCAN relaxation of the stack in our DFT code, 10 runs (386 atoms): 459 to 924 s each on 16 vCPUs (Intel Xeon)."]}